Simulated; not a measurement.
{"formula": "Ba4Si23", "space_group": "Pm-3n", "property": "dilute substitutional solute", "of": {"solute": "Ga"}, "method": {"name": "r²SCAN supercell, relaxed in a fixed cell and corrected for its strain", "program": "dft", "known_error": "In pure non-magnetic metals, plain r²SCAN missed 22 measured heats of solution by 0.13 eV on average and up to 0.5, 32 changes of volume by 0.6 Å³ and up to 3.8, with transition metals' the worst, and 18 bindings with a vacancy by 0.07 eV and up to 0.2, and all three heats at saturation were 0.3 to 0.7 eV too high; no compound was checked."}, "notes": ["One atom of Ga took the place of one of Si or Ba in a supercell of 54 atoms that repeats every 10.4 Å, and the atoms were relaxed in the fixed cell. Each of five unlike sites was calculated.", "An element's sites are numbered in the order in which the structure lists them.", "The remaining notes are on the crystal's structure and ground state.", "The measured crystal that matches it was made under high pressure, and may be only metastable at normal pressure."], "structure": {"cell": {"a": 10.354}, "sites": [["Ba", "2a", 0, 0, 0], ["Ba", "6c", 0.25, 0, 0.5], ["Si", "6d", 0.25, 0.5, 0], ["Si", "16i", 0.1854, 0.1854, 0.1854], ["Si", "24k", 0, 0.1211, 0.3065]], "relaxed_in": "r²SCAN", "starting_structure": "a measured one from the Crystallography Open Database"}, "values": {"replaces": "Si", "site": ["Si", "6d", 0.25, 0.5, 0], "heat_of_solution_from_its_element_eV": -0.84, "chemical_potential_of_the_replaced_atom_for_that_heat_from_its_element_eV": 0.0, "heat_of_solution_at_saturation_eV": -0.55, "change_of_volume_Å3_per_solute_atom": 4.0}, "ground_state": {"method": "r²SCAN", "program": "dft", "energy_above_hull_meV_per_atom": 71, "magnetic_order": "none"}, "notes_on_the_results": {"notes": ["Its heat of solution on Si1 is −0.84 eV, counted from α-Ga (space group Cmce), so dissolving it gives off heat. By these energies the host lies above a mixture of other phases, and so can't grow in equilibrium. The conditions that those would set stand in for its growth, with a chemical potential, counted from the element at 0 K, of 0.00 eV for Si. The heat would be −0.75 eV on Ba1, −0.71 eV on Si3, −0.54 eV on Si2 and 0.66 eV on Ba2. At saturation the heat on Si1 is −0.55 eV, with chemical potentials, counted from the elements at 0 K, of −0.30 eV for Ga and 0.00 eV for Si, in equilibrium with solid BaSi₂ from the Materials Project and solid BaGaSi from the Materials Project. With little or no cost even then, it may dissolve far beyond the dilute limit, or form a compound that isn't listed. The host lies 71 meV per atom above its competing phases of other formulas, and is taken as level with them for the chemical potentials, which is a convention: setting them by the host and some of those phases could move a heat by many times that much.", "With the Ga on Si1, relaxing moves the nearest atoms: 4 Si by 0.06 Å outwards. The Ga stays on the site, and as nearest neighbours has 4 Si at 2.47 Å. By the cell's stress and the host's bulk modulus, each atom of Ga would swell the crystal by 4.0 Å³, or 20% of a mean atom's volume. This state has no moments, and no run started with one on the solute.", "On Ba1 the Ga would change the volume by −9.0 Å³, and has 20 Si at 3.25 to 3.35 Å. On Si3 it would change the volume by +4.0 Å³, and has 4 Si at 2.45 to 2.53 Å. On Si2 it would change the volume by +3.8 Å³, and has 4 Si at 2.36 to 2.45 Å. On Ba2 it would change the volume by −9.6 Å³, and has 24 Si at 3.44 to 3.99 Å.", "No site between the atoms was calculated. Each cell was relaxed again after the Ga had been pushed 0.3 Å off its place, so that no symmetry could hold it. That gained no more than 0.02 eV. A lower form may still have been missed. Zero-point motion and the entropy of vibrations are left out."]}, "run_times": {"this_property": ["Choice of a supercell: 2 s on 16 vCPUs (AMD EPYC).", "r²SCAN single point, 8 runs (54 atoms, 128 k-points): 19 to 82 s each on 16 vCPUs, summing to 5.4 min.", "r²SCAN relaxation in a fixed cell, 15 runs (54 atoms, 3×3×3 k-mesh): from 12 s (5 steps) to 1.7 min (7 steps) on 16 vCPUs, summing to 9.8 min.", "Together these used 4.1 vCPU-hours.", "Its runs, timed or not, include those on the perfect crystal, but not any shared ones behind its elements' energies and its competing phases."]}}